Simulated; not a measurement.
{"formula": "LaYCrN4", "space_group": "P2_1/m", "property": "dielectric response", "method": {"name": "r²SCAN perturbation theory, at 0 K", "program": "dft", "known_error": "In our tests against measurements, in r²SCAN, electronic permittivities over 5, in transition metals' compounds, were typically 16% too high (12 crystals)."}, "notes": ["The indices and the reflectance, at normal incidence, hold well below the gap and above the vibrations, and the polarisability is by Clausius and Mossotti's relation. A single permittivity is a mean over directions, and the single index and the reflectance follow from the mean electronic permittivity. The principal indices are listed lowest first, and the birefringence is their spread.", "Tensors have x along a and y in the plane of a and b, and a Born tensor is that of the atom at its site's listed position, with a row for each direction of the field. An element's sites are numbered in the structure's order.", "The listed frequencies are harmonic, at Γ and transverse, with each degenerate set given once, and a negative one is imaginary. Stability away from Γ wasn't calculated.", "The remaining notes are on the crystal's structure and ground state.", "The gap in r²SCAN is typically 20 to 30% too narrow, by our tests."], "caution": "Some of these results are doubtful; see the notes after them.", "structure": {"cell": {"a": 5.566, "b": 5.528, "c": 6.913, "beta": 108.19}, "sites": [["La", "2e", 0.218, 0.25, 0.4316], ["Y", "2e", 0.2937, 0.25, 0.9618], ["Cr", "2e", 0.7397, 0.25, 0.8119], ["N", "2e", 0.9143, 0.25, 0.0602], ["N", "2e", 0.9383, 0.25, 0.6618], ["N", "4f", 0.4651, 0.5067, 0.2418]], "relaxed_in": "r²SCAN", "starting_structure": "a calculated one from the Alexandria database"}, "values": {"static_permittivity": null, "electronic_permittivity": 6.93, "ionic_permittivity": null, "refractive_index": 2.63, "principal_refractive_indices": [2.615, 2.618, 2.664], "birefringence": 0.049, "reflectance_below_the_gap": 0.202, "electronic_polarisability_Å3_per_formula_unit": 16.0, "static_permittivity_tensor": null, "electronic_permittivity_tensor": [[6.95, 0, -0.13], [0, 6.86, 0], [-0.13, 0, 6.99]], "born_charges_e": [{"site": "La", "mean": 4.51, "tensor": [[3.66, 0, 0.46], [0, 3.89, 0], [-0.25, 0, 5.98]]}, {"site": "Y", "mean": 3.38, "tensor": [[3.99, 0, -1.05], [0, 3.59, 0], [0.02, 0, 2.55]]}, {"site": "Cr", "mean": 2.9, "tensor": [[3.3, 0, 0.23], [0, 2.86, 0], [0.28, 0, 2.53]]}, {"site": "N1", "mean": -2.46, "tensor": [[-1.92, 0, -0.67], [0, -1.57, 0], [-1.23, 0, -3.9]]}, {"site": "N2", "mean": -2.77, "tensor": [[-3.75, 0, 1.34], [0, -1.65, 0], [1.67, 0, -2.9]]}, {"site": "N3", "mean": -2.78, "tensor": [[-2.64, 0.57, -0.15], [0.2, -3.56, 0.21], [-0.24, 0.13, -2.13]]}], "infrared_active_frequencies_cm-1": [-60, 105, 114, 200, 221, 240, 266, 279, 304, 375, 415, 453, 486, 553, 773, 776, 844, 908], "permittivity_that_each_adds": null, "other_optical_frequencies_cm-1": [99, 104, 111, 118, 154, 196, 207, 239, 249, 286, 303, 310, 413, 454, 469, 493, 534, 773, 779, 840, 899], "highest_polar_longitudinal_frequency_cm-1": 943}, "ground_state": {"method": "r²SCAN", "program": "dft", "energy_above_hull_meV_per_atom": 44, "magnetic_order": "none"}, "notes_on_the_results": {"notes": ["The static permittivity is too unsure to count as a result. A vibration at Γ is imaginary, at 60i cm⁻¹, so in r²SCAN the crystal would distort, unless zero-point motion or heat holds it. The ions' response holds only at a minimum. Moving the atoms along the vibration at 60i cm⁻¹ would lower the space group to P2_1. From the electrons and the real vibrations alone, the static permittivity would be 26.4 along b, and from 17.8 to 22.4 in the plane of a and c, with a mean of 22.2. That leaves out a polar vibration that came out imaginary or at zero, so a real crystal's value may be far higher for a field along that vibration's dipole.", "The lowest optical vibration's kinetic energy is 55% Y, 31% N and 13% La, and the highest one's 94% N.", "By site, the lowest vibration's kinetic energy is 55% Y, 24% N1 and 13% La.", "The structure's symmetry forbids piezoelectricity."]}, "run_times": {"this_property": ["r²SCAN DFPT Γ-point phonons, permittivity and Born charges with their ground state (14 atoms, 72 k-points, further k-points of its own for the field's response): 41 s on 16 vCPUs (AMD EPYC)."]}}